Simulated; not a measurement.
{"step": "CH3CHCH* → CH2CHCH* + H*", "face": "HfN(100)", "about": "Part of a network of reactions for the thermal atomic layer deposition of HfN on itself. The slab was cut from the crystal at rev-vdW-DF2's lattice (a = 4.529 Å), and is 6.9 Å thick, with its lowest 50% of atoms held and Hf and N outermost. In rev-vdW-DF2 it had the lowest surface energy of 6 endings with the film's own formula, of 6 low-index faces that aren't polar, each in its smallest cell. In rev-vdW-DF2's tests of this slab with Cl, CO and an adatom, a finer k-mesh than the energies' moved an energy of adsorption by up to 0.02 eV (1.1%), a wider cell (where the site was the same) by 0.01 eV (0.6%), and more held layers by 0.07 eV (3.0%), where the percentages are of those energies' mean size. Its low work function can bring the program's warning of density in the vacuum, but 7.5 Å more vacuum moved the energies of NH₃, NH₂ and Br by at most 0.001 eV (0.1% of their binding). Vibrations are taken on a rigid slab, so by the reduced mass the stretch of a bond to one of its N, other than H's, can be a quarter or more too low.", "method": "Plane-wave PAW DFT in our DFT code. rev-vdW-DF2 made the structures and vibrations, from starts that learned potentials proposed, and r²SCAN+rVV10, optB88-vdW and RPBE are single points on those structures. optB88-vdW is close kin to rev-vdW-DF2, so their agreement shows little, and RPBE has no dispersion, so it binds large fragments too weakly. A star marks what is adsorbed. Each fragment is alone in its cell on a clean face, where a film that grows is crowded and rough. Energies are electronic, with no zero-point energy unless they say so. The slab is Hf40N40, with its lowest 40 atoms held, in a cell of 1.03 nm² by 25 Å, with a dipole correction. Its k-mesh is 2×2 shifted for structures and 3×3 for energies, which are extrapolated from a Gaussian smearing of 0.2 eV. Each energy had a search for lower electronic states. rev-vdW-DF2's also tested for a magnet, and the other methods have spin only where it found one. Wavenumbers are with the slab held still, so by the reduced mass the stretch of a bond to one of its atoms is too low, by up to about half where that atom is much the lighter. Reactants and products are each at their lowest found, and apart, from runs that aren't among those timed here. Atoms count as bonded within 1.22 times the sum of their covalent radii plus 0.1 Å, and hollows of different stacking aren't told apart.", "search": "The learned potential PET-MAD began 18 scans and 40 guesses with the bonds half made, and refined the lowest, which it also tried at 24 other places. Another learned potential climbed from 32 copies of the lowest tops. DFT tried 4 of the lowest paths, and a lower one may exist. Moves between sites and conformers are taken to be faster than the step. One calculator jumped between all these structures, which is the likely cause of any warning on its trajectory's energy.", "known_errors": ["Against 15 barriers of small molecules on Ru, Rh, Ir and NiAl, derived from measurements (three are those of functionals that match molecular beams, one of them RPBE), the mean absolute error was 0.41 eV (46% of the mean size) in rev-vdW-DF2, 0.50 (55%) in r²SCAN+rVV10, 0.35 (39%) in optB88-vdW and 0.16 (18%) in RPBE. On average rev-vdW-DF2 put the 7 from the gas 0.56 eV (77%) too low, the 5 splittings on the surface 0.29 eV (31%) too low and the 3 recombinations 0.28 eV (22%) too high. In rev-vdW-DF2, 29 differences between them of over 0.2 eV (0.87 on average) were 58% off, and 86% had the right sign. So rev-vdW-DF2 missed our pass mark (0.2 eV and 25%, with differences under 50% off and 85% right in sign). RPBE met it. Trends between faces are barely tested. No measured case had a halogen, a precursor or a large ligand, or was on Mo or a silicide.", "A random 162 steps were searched again on PET-MAD alone, about three times as hard and from another seed. In rev-vdW-DF2 its top was over 0.1 eV lower (about 14% of a typical barrier) in 24, and that much higher in 11. Only 10 of the lower ones were converged saddles that lead to the products, and those were at most 0.5 eV lower.", "As a test of the program alone, VASP made r²SCAN+rVV10 single points on the same structures for 1099 steps of smaller fragments without spin. Its barriers differed from our DFT code's by a mean 0.004 eV (0.6% of their mean size), and by at most 0.03."], "outcome": "The top is a saddle that was converged on DFT's forces, with a negative curvature along its mode. DFT relaxations from its two sides gave the structures before and after it. Those could stop at 0.05 eV/Å, so either may be a shelf and no true minimum.", "top_above_the_reactants_eV": {"rev-vdW-DF2": 1.17, "r²SCAN+rVV10": 1.07, "optB88-vdW": 1.17, "RPBE": 1.4, "range": "0.33 eV, 27% of their mean size (0.10 eV without RPBE)"}, "reaction_energy_eV": {"rev-vdW-DF2": -0.15, "r²SCAN+rVV10": -0.45, "optB88-vdW": -0.27, "RPBE": -0.04, "range": "0.41 eV, 180% of their mean size (0.30 eV without RPBE)", "signs": "agree"}, "rates": {"about": "By transition-state theory, at kT/h over the highest in free energy of the top and the two sides, with no tunnelling, diffusion or count of equivalent paths. Where two fragments meet, a constant is per site, and is to be multiplied by both coverages. The adsorbate's atoms vibrate harmonically on a rigid slab, with imaginary modes and those under 50 cm⁻¹ raised to that, which understates the entropy of what is loosely bound.", "°C": [200, 300, 400], "forward": {"rev-vdW-DF2_zero_point_change_to_the_top_eV": -0.15, "rev-vdW-DF2_prefactor_over_the_top_at_300_°C_per_s": "3.9e+11", "log10_rate_constant_per_s": {"rev-vdW-DF2": [0.7, 2.6, 4.0], "r²SCAN+rVV10": [1.8, 3.5, 4.7], "optB88-vdW": [0.7, 2.6, 4.0], "RPBE": [-1.8, 0.5, 2.2], "range": [3.6, 3.0, 2.5], "range_without_RPBE": [1.1, 0.9, 0.7]}}, "backward": {"rev-vdW-DF2_zero_point_change_to_the_top_eV": 0.01, "rev-vdW-DF2_prefactor_over_the_top_at_300_°C_per_s": "4.1e+12", "log10_rate_constant_per_s": {"rev-vdW-DF2": [-1.5, 0.9, 2.7], "r²SCAN+rVV10": [-3.7, -0.9, 1.1], "optB88-vdW": [-2.9, -0.1, 1.7], "RPBE": [-2.9, -0.2, 1.7], "range": [2.2, 1.8, 1.6], "range_without_RPBE": [2.2, 1.8, 1.6]}}}, "in_rev-vdW-DF2": {"apart": {"CH3CHCH*": "C to 1 Hf", "CH2CHCH*": "C to 2 Hf; C to 1 Hf (×2)", "H*": "H to 1 Hf"}, "along_the_path": {"before": {"eV_against_the_top_on_the_structures_mesh": -1.08, "parting_C5–H7_Å": 1.1, "bonded": "C to 2 Hf; C to 1 Hf"}, "top": {"eV_against_the_top_on_the_structures_mesh": 0.0, "parting_C5–H7_Å": 1.65, "bonded": "C to 2 Hf; C to 1 Hf (×2); H to 2 Hf"}, "after": {"eV_against_the_top_on_the_structures_mesh": -0.83, "parting_C5–H7_Å": 3.04, "bonded": "C to 2 Hf; C to 1 Hf (×2); H to 1 Hf"}}, "at_the_top": {"bonds_to_the_slab_Å": {"C1–Hf(s)": [2.26, 2.43], "C3–Hf(s)": [2.44], "C5–Hf(s)": [2.63], "H7–Hf(s)": [2.07, 2.3]}, "own_bonds_Å": {"C1–H2": 1.11, "C1–C3": 1.43, "C3–H4": 1.1, "C3–C5": 1.42, "C5–H6": 1.09, "C5–H8": 1.1}, "bader_charge_e": -1.3, "bader_charges_e": {"C1": -0.65, "H2": -0.04, "C3": -0.17, "H4": -0.04, "C5": -0.13, "H6": 0.02, "H7": -0.32, "H8": 0.02}, "work_function_eV": {"clean": 2.87, "with_it": 3.18}, "d_band_centre_of_the_bonded_atoms_when_clean_eV": 1.44, "largest_move_of_a_slab_atom_Å": 0.45, "wavenumbers_cm-1": "800i 117 193 227 282 367 428 549 634 726 844 934 950 1040 1079 1186 1190 1211 1356 1423 2847 2927 2996 3081", "structure_Å": "C1 0.00 0.00 1.95; H2 0.92 0.52 2.30; C3 -1.15 0.68 2.45; H4 -2.15 0.21 2.38; C5 -1.15 2.05 2.84; H6 -2.07 2.48 3.24; H7 -1.12 3.18 1.64; H8 -0.23 2.46 3.29; Hf(s) -0.58 1.69 0.30; Hf(s) 0.40 -1.26 0.12; Hf(s) -1.56 4.66 -0.06"}}, "run_times": ["a search for a fragment's poses with the learned potential PET-MAD (88 atoms): 456 s on 16 vCPUs (AMD EPYC).", "a search for a step's saddles with the learned potential PET-MAD (88 atoms): 824 s on 16 vCPUs (AMD EPYC).", "rev-vdW-DF2 search for a saddle and its ends in our DFT code, with the learned potential PET-MAD choosing the steps, 2 runs (88 atoms): 1,250 to 2,009 s each on 16 vCPUs (Intel Xeon).", "rev-vdW-DF2 relaxation of a slab in our DFT code (80 atoms): 41 s on 16 vCPUs (AMD EPYC).", "rev-vdW-DF2 single point on a slab in our DFT code, with a search for lower electronic states, 3 runs (80 to 88 atoms): 50 to 641 s each on 16 vCPUs (AMD EPYC, Intel Xeon).", "r²SCAN+rVV10 single point on a slab in our DFT code, with a search for lower electronic states, 2 runs (80 to 88 atoms): 185 to 285 s each on 16 vCPUs (AMD EPYC).", "optB88-vdW single point on a slab in our DFT code, with a search for lower electronic states, 2 runs (80 to 88 atoms): 68 to 71 s each on 16 vCPUs (AMD EPYC).", "RPBE single point on a slab in our DFT code, with a search for lower electronic states, 2 runs (80 to 88 atoms): 59 to 60 s each on 16 vCPUs (AMD EPYC).", "searches for saddles and their ends with a learned potential, and not DFT (88 atoms): 19 s on one shared H100.", "rev-vdW-DF2 force constants of an adsorbate by finite differences in our DFT code, 2 runs (88 atoms): 473 to 501 s each on 16 vCPUs (AMD EPYC)."]}